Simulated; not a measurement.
{"material": "amorphous SiO₂/largely crystalline HfO₂ with an oxide layer of Ce", "family": "dipole layers between amorphous silica and largely crystalline hafnia", "design": {"dopant": "Ce", "codopant": null, "share": 50}, "added_cations_1e14_per_cm2": {"Ce": 7.26}, "method": "Learned potentials made this structure. NEP89 quenched the two films, and PET-MAD relaxed them, and then, with every mass set to 25 u, melted the middle of the stack at 5000 K, held it at 3200 K for 4.5 ps, cooled it to 1400 K in 9 ps and then to 100 K, and relaxed it. r²SCAN at 500 eV (PAW, Γ point, dipole correction) then relaxed it for up to 12 steps, towards 0.12 eV/Å. Atoms tagged 0 stayed where the potentials put them, and those tagged 2 moved as one body. The undoped stacks' and crystalline oxides' values were calculated beforehand in the DFT code, with the same PAW files. A threshold shift is the vacuum step of a blank, which is the same stack with a layer of HfO₂, less this stack's.", "check_against_measurements": "This method missed its check: for six elements, differences between mean shifts were 0.32 V off, where 0.25 was allowed and predicting no change gives 0.44. That supports a large change's direction, and not its size. The other quantities are unchecked. No measured shift was compared for Ce.", "limits": "There is no silicon channel, gate metal or fixed charge, and the layer was put at the interface by hand. The potentials have no explicit long-range electrostatics. PET-MAD's energies favour large dipoles more than r²SCAN's do, so it probably exaggerates differences between layers. The slab's free faces can set its gap. The melt's height is fixed by an assumed volume for each oxide, which the added thickness mostly repeats.", "note": "This is one small glass. Its step scatters from glass to glass by 0.6 to 1.2 V, depending on the layer, so only the mean of many is a prediction. A state's shares are as the DFT code divides it among the atoms, and another division would give other shares.", "zero_of_the_shifts": "The blank only adds HfO₂ to HfO₂, which should shift nothing, yet its vacuum step lies 0.26 ± 0.05 V from that of the stack with no layer, for an unknown cause. So the zero of these shifts is unsure by about that much, and those from the blank were mostly more negative than the measured ones.", "threshold_shift_of_all_cells_V": {"mean": -0.481, "standard_error": 0.057, "cells": 124, "mean_from_the_stack_with_no_layer": -0.22}, "r2SCAN": {"vacuum_step_hafnia_less_silica_eV": -1.786, "slab_gap_eV": 1.601, "highest_filled_state_shares": {"O": 0.89, "Si": 0.01, "Hf": 0.02, "Ce": 0.08}, "lowest_empty_state_shares": {"O": 0.04, "Si": 0.0, "Hf": 0.0, "Ce": 0.95}, "threshold_shift_V": 0.372, "largest_force_left_eV_per_angstrom": 0.054, "dopants": {"Ce": {"effective_coordination_number": 5.28, "oxygen_bond_angstrom": 2.24, "share_of_its_oxygens_on_Si": 0.35, "share_of_its_oxygens_on_Hf": 0.68}}, "Si_O_Si_bridges": 41, "oxygens_on_one_Si": 14, "O_O_bonds": 0}, "structure_from_the_learned_potentials": {"cell_angstrom": [10.5, 10.5, 30.0], "elements": "O O O O O Si Si O Si Si Si O Si Si O O O Si O Si Si O O Si Si Si O O O O O Si O O O O O O O O Si O O O Si O O O O O O O O Si O O O Si Si O Si Si Si O Si O Si O O O O O Hf O O O Hf O Hf O O O O O O O Hf O O O Hf Hf O O O O Hf O O O O O O Hf Hf O Hf O Hf O O Hf O O Hf Hf O O Hf O Hf O Hf O Hf O Hf O O Hf O Hf O O Hf O O O O O O O Hf Hf O O Ce O O O O Ce Ce Ce Ce O O Ce O Ce O Ce O O O O O O", "tags": "101011000000111100101101001100010011001110100001010111001011010010110110211222221212112212212221212111111112222111222112211211122212121221211211111111111111111111111111", "positions_angstrom": [[2.221, 0.295, 12.414], [6.463, 9.793, 5.486], [4.024, 7.702, 18.828], [7.145, 3.904, 5.867], [8.682, 7.157, 12.362], [9.368, 0.731, 9.265], [5.062, 9.721, 6.324], [4.737, 3.018, 6.41], [2.286, 0.317, 6.404], [1.471, 7.931, 7.673], [6.609, 5.971, 8.759], [3.157, 4.156, 8.14], [3.578, 1.899, 15.418], [3.795, 0.542, 12.612], [1.464, 8.085, 9.291], [5.99, 7.541, 12.195], [5.326, 6.929, 8.385], [5.747, 4.28, 6.602], [4.447, 1.393, 11.412], [3.699, 2.698, 7.6], [2.34, 7.379, 10.483], [7.059, 5.045, 12.436], [3.79, 0.089, 5.768], [7.296, 3.722, 11.513], [8.681, 3.822, 6.435], [6.807, 9.943, 8.754], [9.907, 10.009, 10.133], [1.572, 7.742, 11.838], [4.597, 8.189, 6.214], [6.177, 4.528, 8.153], [0.676, 4.201, 8.779], [4.492, 2.597, 10.358], [8.748, 3.639, 8.055], [8.982, 10.395, 5.547], [3.599, 6.793, 14.916], [6.945, 6.264, 10.275], [1.889, 9.407, 7.115], [8.011, 6.479, 8.039], [9.965, 2.092, 9.928], [7.71, 0.721, 9.228], [2.223, 4.374, 9.444], [4.516, 2.015, 8.819], [9.926, 2.215, 13.824], [9.978, 0.842, 7.763], [9.97, 1.032, 6.147], [5.452, 10.163, 7.863], [8.366, 7.775, 5.724], [5.89, 3.401, 10.702], [2.732, 6.909, 7.421], [0.227, 6.755, 15.787], [0.962, 0.732, 5.54], [3.864, 7.989, 10.539], [5.738, 6.864, 16.393], [6.931, 6.382, 17.387], [9.45, 2.54, 5.788], [2.49, 1.681, 7.277], [7.617, 2.493, 12.529], [7.912, 9.303, 6.065], [5.189, 8.613, 11.224], [6.231, 9.231, 10.129], [9.066, 6.73, 6.779], [7.3, 6.544, 11.848], [4.341, 6.862, 7.075], [4.889, 5.607, 6.17], [8.316, 2.417, 14.007], [9.337, 5.275, 6.097], [9.672, 3.582, 9.374], [7.961, 3.749, 14.854], [0.046, 7.358, 7.109], [2.365, 5.799, 10.162], [8.617, 4.093, 10.548], [7.828, 9.237, 7.699], [9.538, 9.376, 22.974], [9.139, 2.459, 20.767], [3.91, 2.457, 20.799], [0.15, 0.626, 22.694], [6.869, 7.626, 24.065], [5.718, 2.376, 24.504], [4.278, 2.374, 22.984], [2.91, 9.367, 24.447], [0.955, 0.881, 18.79], [0.465, 5.876, 24.51], [1.6, 6.048, 19.968], [5.718, 5.879, 24.504], [9.468, 9.872, 16.636], [9.343, 9.384, 20.76], [6.87, 4.126, 24.07], [2.908, 5.871, 24.458], [4.164, 9.053, 20.93], [0.151, 4.124, 22.697], [9.535, 2.376, 22.977], [2.578, 7.754, 20.365], [2.872, 0.624, 22.499], [5.398, 4.124, 22.688], [2.909, 2.366, 24.463], [1.121, 3.969, 18.544], [9.536, 5.876, 22.973], [8.94, 4.219, 18.742], [0.466, 2.373, 24.514], [3.018, 3.369, 10.497], [6.804, 5.983, 20.671], [3.658, 0.761, 19.024], [4.041, 6.015, 20.889], [5.049, 2.29, 18.717], [8.048, 3.802, 16.817], [4.172, 1.16, 14.063], [2.003, 7.834, 15.821], [5.399, 7.622, 22.679], [4.281, 5.872, 22.984], [2.875, 7.612, 22.498], [8.157, 2.38, 24.442], [10.497, 9.596, 18.62], [8.837, 0.576, 18.718], [9.757, 7.675, 18.807], [1.618, 7.621, 24.083], [1.616, 4.121, 24.09], [8.126, 4.126, 22.485], [6.808, 8.909, 20.648], [5.466, 7.453, 20.251], [8.125, 0.63, 22.485], [6.866, 0.627, 24.067], [9.341, 5.827, 20.884], [2.325, 0.885, 20.442], [8.157, 9.377, 24.435], [2.618, 4.193, 20.199], [1.492, 9.414, 20.291], [7.606, 0.493, 16.889], [2.873, 4.114, 22.506], [0.467, 9.374, 24.511], [4.282, 9.372, 22.976], [2.297, 6.108, 17.119], [1.618, 0.622, 24.086], [7.338, 8.068, 14.616], [0.154, 7.627, 22.689], [7.826, 4.25, 20.447], [5.718, 9.376, 24.497], [8.158, 5.88, 24.437], [6.361, 4.881, 17.761], [8.128, 7.624, 22.482], [9.492, 9.861, 13.377], [6.176, 9.684, 16.353], [5.396, 0.626, 22.682], [10.272, 2.5, 18.99], [8.417, 7.561, 20.337], [7.948, 1.135, 14.989], [2.005, 1.489, 15.532], [4.392, 9.727, 17.662], [1.529, 8.756, 17.591], [3.612, 9.214, 15.76], [6.165, 0.34, 18.649], [6.528, 2.73, 20.061], [0.08, 0.743, 15.172], [9.356, 7.838, 14.502], [7.501, 0.506, 20.38], [0.261, 5.869, 18.026], [0.952, 8.957, 14.542], [4.674, 9.613, 12.455], [4.081, 5.215, 16.546], [3.82, 3.512, 15.349], [5.308, 8.272, 14.658], [9.586, 2.423, 16.971], [0.455, 9.581, 11.972], [6.993, 7.432, 18.632], [4.37, 1.427, 16.761], [8.362, 5.984, 16.729], [1.334, 2.621, 20.595], [6.775, 2.357, 17.311], [3.848, 3.929, 18.591]]}, "structure_after_r2SCAN": {"cell_angstrom": [10.5, 10.5, 30.0], "elements": "O O O O O Si Si O Si Si Si O Si Si O O O Si O Si Si O O Si Si Si O O O O O Si O O O O O O O O Si O O O Si O O O O O O O O Si O O O Si Si O Si Si Si O Si O Si O O O O O Hf O O O Hf O Hf O O O O O O O Hf O O O Hf Hf O O O O Hf O O O O O O Hf Hf O Hf O Hf O O Hf O O Hf Hf O O Hf O Hf O Hf O Hf O Hf O O Hf O Hf O O Hf O O O O O O O Hf Hf O O Ce O O O O Ce Ce Ce Ce O O Ce O Ce O Ce O O O O O O", "tags": "101011000000111100101101001100010011001110100001010111001011010010110110211222221212112212212221212111111112222111222112211211122212121221211211111111111111111111111111", "positions_angstrom": [[2.047, 0.057, 12.253], [6.463, 9.793, 5.486], [3.716, 7.41, 18.656], [7.145, 3.904, 5.867], [8.644, 7.227, 12.284], [9.352, 0.74, 9.254], [5.062, 9.721, 6.324], [4.737, 3.018, 6.41], [2.286, 0.317, 6.404], [1.471, 7.931, 7.673], [6.609, 5.971, 8.759], [3.157, 4.156, 8.14], [3.372, 1.619, 15.291], [3.603, 0.374, 12.468], [1.414, 8.063, 9.299], [5.896, 7.474, 12.088], [5.326, 6.929, 8.385], [5.747, 4.28, 6.602], [4.303, 1.326, 11.373], [3.699, 2.698, 7.6], [2.352, 7.336, 10.426], [7.046, 5.026, 12.413], [3.79, 0.089, 5.768], [7.234, 3.715, 11.445], [8.681, 3.822, 6.435], [6.807, 9.943, 8.754], [9.856, 9.981, 10.095], [1.643, 7.623, 11.828], [4.597, 8.189, 6.214], [6.177, 4.528, 8.153], [0.676, 4.201, 8.779], [4.422, 2.564, 10.36], [8.748, 3.639, 8.055], [8.982, 10.395, 5.547], [3.357, 6.524, 14.697], [6.969, 6.236, 10.266], [1.889, 9.407, 7.115], [8.011, 6.479, 8.039], [9.952, 2.09, 9.927], [7.694, 0.733, 9.222], [2.21, 4.344, 9.429], [4.516, 2.015, 8.819], [9.773, 2.128, 13.756], [9.978, 0.842, 7.763], [9.97, 1.032, 6.147], [5.452, 10.163, 7.863], [8.366, 7.775, 5.724], [5.786, 3.413, 10.712], [2.732, 6.909, 7.421], [-0.051, 6.484, 15.628], [0.962, 0.732, 5.54], [3.852, 7.968, 10.363], [5.345, 6.795, 16.334], [6.594, 6.222, 17.207], [9.45, 2.54, 5.788], [2.49, 1.681, 7.277], [7.516, 2.424, 12.384], [7.912, 9.303, 6.065], [5.147, 8.562, 11.102], [6.254, 9.201, 10.11], [9.066, 6.73, 6.779], [7.27, 6.529, 11.835], [4.341, 6.862, 7.075], [4.889, 5.607, 6.17], [8.156, 2.308, 13.87], [9.337, 5.275, 6.097], [9.667, 3.579, 9.368], [7.776, 3.626, 14.726], [0.046, 7.358, 7.109], [2.397, 5.769, 10.118], [8.576, 4.085, 10.519], [7.828, 9.237, 7.699], [9.184, 9.068, 22.773], [8.838, 2.162, 20.56], [3.59, 2.147, 20.561], [-0.204, 0.319, 22.494], [6.515, 7.318, 23.864], [5.364, 2.068, 24.303], [3.924, 2.067, 22.784], [2.556, 9.06, 24.246], [0.683, 0.589, 18.54], [0.112, 5.569, 24.309], [1.276, 5.763, 19.745], [5.364, 5.572, 24.303], [9.148, 9.572, 16.368], [9.007, 9.089, 20.565], [6.516, 3.819, 23.869], [2.554, 5.563, 24.257], [3.809, 8.745, 20.744], [-0.203, 3.817, 22.497], [9.181, 2.069, 22.776], [2.24, 7.462, 20.161], [2.518, 0.317, 22.298], [5.044, 3.817, 22.488], [2.555, 2.059, 24.262], [0.817, 3.7, 18.326], [9.182, 5.569, 22.772], [8.646, 3.943, 18.548], [0.112, 2.066, 24.313], [2.951, 3.324, 10.487], [6.479, 5.668, 20.435], [3.434, 0.344, 18.858], [3.696, 5.705, 20.686], [4.715, 1.964, 18.549], [7.728, 3.606, 16.677], [3.966, 0.88, 13.963], [1.767, 7.54, 15.626], [5.045, 7.315, 22.478], [3.927, 5.565, 22.783], [2.522, 7.305, 22.298], [7.803, 2.072, 24.241], [10.201, 9.292, 18.467], [8.586, 0.274, 18.506], [9.41, 7.391, 18.624], [1.264, 7.314, 23.883], [1.262, 3.814, 23.889], [7.772, 3.818, 22.284], [6.458, 8.649, 20.482], [5.131, 7.156, 20.107], [7.772, 0.323, 22.284], [6.512, 0.319, 23.867], [9.001, 5.529, 20.687], [2.039, 0.572, 20.206], [7.803, 9.069, 24.234], [2.3, 3.91, 19.957], [1.149, 9.128, 20.088], [7.381, 0.332, 16.666], [2.519, 3.806, 22.305], [0.113, 9.066, 24.31], [3.929, 9.065, 22.775], [2.049, 5.816, 16.915], [1.264, 0.315, 23.885], [6.996, 7.357, 14.414], [-0.2, 7.319, 22.489], [7.519, 3.941, 20.253], [5.364, 9.068, 24.297], [7.804, 5.572, 24.236], [6.022, 4.705, 17.507], [7.774, 7.316, 22.282], [9.315, 9.765, 13.375], [6.043, 9.466, 16.003], [5.042, 0.319, 22.482], [9.994, 2.224, 18.792], [8.082, 7.26, 20.15], [7.706, 1.011, 14.778], [1.796, 1.275, 15.416], [4.325, 9.35, 17.478], [1.144, 8.321, 17.437], [3.35, 8.915, 15.67], [5.958, 0.075, 18.373], [6.235, 2.41, 19.864], [-0.14, 0.581, 15.029], [9.024, 7.789, 14.58], [7.23, 0.204, 20.172], [-0.01, 5.663, 17.774], [0.721, 8.689, 14.393], [4.559, 9.502, 12.326], [3.835, 4.943, 16.342], [3.63, 3.226, 15.171], [5.056, 8.016, 14.415], [9.236, 2.123, 16.787], [0.251, 9.263, 11.899], [6.646, 7.23, 18.484], [4.139, 1.122, 16.628], [8.048, 5.839, 16.608], [1.039, 2.315, 20.366], [6.468, 2.165, 17.116], [3.564, 3.626, 18.365]]}, "run_times": ["melt and quench of 2 cells with the learned potential PET-MAD, 64 runs (168 atoms): 2,114 to 5,692 s each on 4 vCPUs (AMD EPYC, Intel Xeon).", "r²SCAN relaxation, 128 runs (168 atoms): 595 to 18,327 s each on 16 vCPUs (AMD EPYC, Intel Xeon).", "HSE06 single point, 4 runs (168 atoms): 548 to 1,435 s each on 16 vCPUs (AMD EPYC, Intel Xeon)."]}